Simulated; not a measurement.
{"formula": "SrVTeO6", "space_group": "P-31c", "property": "phonon spectrum", "method": {"name": "harmonic phonons by finite displacements in r²SCAN", "program": "The DFT code for the forces and phonopy 4.13 for the interpolation, with our own scripts for the force constants and sums", "known_error": "In our tests of r²SCAN on magnetic insulators, mostly with a U, the highest optical frequency at Γ, without any longitudinal shift, was typically 1% from the measured one and at worst 35% (17 crystals), and the entropy, which lacks the spins' part, up to 22% too low (4)."}, "notes": ["The force constants are from frozen waves at 6 distinct wavevectors, on a superlattice that is at least 10 Å across.", "Its magnetic state has less symmetry than its space group, as has any distortion that comes with it, which can split modes, and where it makes two kinds of one named point, the softer is listed.", "The LO–TO splitting is from Born charges and ε∞ found by perturbation theory with PBEsol+U, on the crystal as relaxed in PBEsol+U, with a U of 2.4 eV on V, so the longitudinal modes and the highest frequency are less sure than the rest.", "The sums over the modes are given whether or not the crystal survives to each temperature, and leave out anharmonicity, thermal expansion and the spins' part.", "An instability between the calculated wavevectors could be missed, as could a weak one to a uniform strain.", "The Debye temperature is that of a Debye spectrum with the same mean frequency, and can lie far from the usual one, which rests on the sound waves.", "The dispersion's lines are in the reciprocal axes of the conventional cell, and run from Γ up to the wave that doubles the primitive cell. A point with * is interpolated, which is least sure for the lowest branches, and can make a real mode imaginary. At ζ = 0 the longitudinal modes have their shift for that direction. The moments make some equivalent directions unlike. Each line is only one of those, and its indices don't say which.", "The values leave out spin–orbit coupling.", "The remaining notes are on the crystal's structure and ground state.", "r²SCAN can choose the wrong magnetic order, or give one to a crystal that really has none."], "caution": "The crystal's structure or ground state is in some doubt; see the notes after the results.", "structure": {"cell": {"a": 5.165, "c": 10.699}, "sites": [["Sr", "2b", 0, 0, 0], ["V", "2c", "1/3", "2/3", 0.25], ["Te", "2d", "2/3", "1/3", 0.25], ["O", "12i", 0.0004, 0.3881, 0.6487]], "relaxed_in": "r²SCAN", "starting_structure": "a calculated one from the Alexandria database"}, "values": {"has_imaginary_modes": false, "highest_frequency_cm-1": 725, "optical_frequencies_at_gamma_cm-1": [66, 66, 102, 102, 103, 121, 122, 139, 164, 165, 182, 194, 198, 211, 215, 262, 264, 268, 277, 279, 289, 293, 300, 332, 335, 343, 345, 412, 413, 420, 422, 491, 494, 495, 498, 565, 569, 572, 574, 578, 579, 636, 639, 641, 683, 685, 688, 690, 691, 691, 724], "frequencies_at_zone_boundary_cm-1": {"A": [42, 42, 42, 42, 69, 69, 114, 114, 115, 115, 165, 165, 181, 181, 202, 202, 206, 206, 268, 268, 273, 273, 287, 287, 295, 295, 334, 334, 344, 344, 416, 416, 417, 417, 493, 493, 496, 496, 570, 570, 574, 574, 579, 579, 640, 640, 686, 686, 688, 688, 690, 690, 724, 724], "M": [51, 61, 71, 85, 98, 105, 114, 118, 127, 135, 137, 157, 185, 190, 203, 204, 205, 207, 238, 247, 249, 251, 286, 287, 310, 310, 372, 373, 384, 384, 417, 426, 453, 454, 470, 475, 526, 527, 551, 553, 591, 599, 620, 629, 631, 632, 649, 650, 669, 671, 689, 696, 700, 711], "L": [58, 61, 71, 78, 90, 92, 114, 115, 132, 133, 142, 147, 178, 190, 201, 202, 214, 216, 236, 237, 244, 247, 291, 291, 309, 309, 373, 374, 382, 382, 426, 432, 450, 454, 470, 470, 529, 530, 551, 552, 595, 596, 614, 616, 639, 640, 642, 642, 671, 671, 690, 691, 705, 706]}, "dispersion_cm-1": {"(ζ, 0, 0)": {"ζ = 0": [0, 0, 0, 66, 67, 102, 102, 103, 122, 133, 139, 164, 165, 182, 195, 199, 211, 215, 262, 265, 268, 277, 279, 289, 293, 300, 334, 335, 345, 383, 412, 420, 422, 455, 493, 495, 498, 541, 568, 572, 574, 578, 579, 636, 638, 639, 641, 683, 688, 690, 691, 691, 706, 724], "ζ = 1/4*": [41, 54, 65, 82, 93, 101, 109, 116, 120, 133, 135, 152, 156, 166, 196, 205, 208, 214, 244, 247, 258, 267, 295, 297, 304, 306, 354, 359, 377, 386, 417, 422, 427, 447, 489, 491, 528, 545, 550, 556, 581, 588, 589, 628, 636, 644, 645, 669, 679, 679, 688, 694, 702, 709], "ζ = 1/2": [51, 57, 61, 84, 95, 105, 108, 116, 128, 132, 137, 155, 182, 187, 200, 204, 212, 214, 236, 236, 241, 252, 291, 292, 309, 309, 371, 375, 381, 383, 425, 434, 449, 454, 467, 472, 528, 530, 549, 552, 592, 600, 620, 627, 631, 632, 641, 643, 670, 671, 687, 697, 698, 712]}, "(ζ, ζ, 0)": {"ζ = 0": [0, 0, 0, 66, 67, 102, 102, 103, 122, 132, 139, 164, 165, 182, 195, 200, 211, 215, 262, 266, 268, 277, 279, 289, 293, 300, 335, 340, 345, 382, 413, 420, 422, 453, 492, 495, 498, 544, 566, 572, 574, 578, 579, 636, 637, 639, 641, 685, 688, 690, 691, 691, 705, 724], "ζ = 1/3*": [75, 79, 86, 89, 101, 104, 113, 114, 131, 132, 133, 136, 181, 183, 200, 202, 216, 217, 231, 235, 249, 252, 317, 317, 324, 324, 328, 329, 378, 382, 439, 441, 464, 467, 468, 475, 492, 493, 562, 563, 596, 612, 618, 620, 625, 625, 647, 648, 672, 672, 697, 698, 700, 701], "ζ = 1/2": [51, 57, 61, 84, 95, 105, 108, 116, 128, 132, 137, 155, 182, 187, 200, 204, 212, 214, 236, 236, 241, 252, 291, 292, 309, 309, 371, 375, 381, 383, 425, 434, 449, 454, 467, 472, 528, 530, 549, 552, 592, 600, 620, 627, 631, 632, 641, 643, 670, 671, 687, 697, 698, 712]}, "(0, 0, ζ)": {"ζ = 0": [0, 0, 0, 66, 67, 102, 102, 103, 121, 122, 164, 165, 177, 182, 194, 198, 211, 215, 264, 268, 275, 277, 279, 289, 293, 300, 332, 335, 343, 345, 412, 413, 420, 422, 491, 494, 495, 498, 566, 569, 574, 578, 579, 580, 639, 641, 683, 685, 688, 690, 691, 691, 718, 724], "ζ = 1/4*": [22, 22, 37, 59, 59, 93, 106, 107, 120, 120, 164, 165, 178, 182, 197, 200, 208, 212, 265, 269, 272, 277, 282, 291, 292, 299, 332, 335, 343, 345, 413, 414, 419, 420, 492, 494, 495, 497, 567, 570, 573, 577, 579, 580, 639, 641, 684, 686, 688, 690, 690, 691, 720, 725], "ζ = 1/2": [42, 42, 42, 42, 69, 69, 114, 114, 115, 115, 165, 165, 181, 181, 202, 202, 206, 206, 268, 268, 273, 273, 287, 287, 295, 295, 334, 334, 344, 344, 416, 416, 417, 417, 493, 493, 496, 496, 570, 570, 574, 574, 579, 579, 640, 640, 686, 686, 688, 688, 690, 690, 724, 724]}}, "density_of_states": {"bin_width_cm-1": 40, "percent_of_modes": [0, 6, 9, 8, 6, 6, 6, 7, 3, 5, 5, 4, 3, 5, 5, 5, 9, 8, 0]}, "mean_frequency_cm-1": 372, "mean_frequency_by_element_cm-1": {"Sr": 120, "V": 314, "Te": 239, "O": 446}, "debye_temperature_of_the_mean_frequency_K": 713, "widest_gap_cm-1": 19, "branch_groups": [{"branches": 18, "range_cm-1": [0, 219], "kinetic_energy_percent": {"O": 35, "Sr": 32, "Te": 22, "V": 11}}, {"branches": 12, "range_cm-1": [229, 390], "kinetic_energy_percent": {"O": 70, "V": 22}}, {"branches": 24, "range_cm-1": [409, 725], "kinetic_energy_percent": {"O": 89}}], "zero_point_energy_meV_per_atom": 69.2, "vibrational_free_energy_meV_per_atom": {"50 K": 69, "100 K": 67, "200 K": 58, "298 K": 41, "600 K": -45, "1000 K": -215}, "vibrational_entropy_J_per_K_mol_atoms": {"50 K": 1.6, "100 K": 5.4, "200 K": 13.0, "298 K": 19.6, "600 K": 34.4, "1000 K": 46.5}, "isochoric_heat_capacity_J_per_K_mol_atoms": {"50 K": 3.3, "100 K": 7.8, "200 K": 14.6, "298 K": 18.6, "600 K": 22.9, "1000 K": 24.2}, "isochoric_specific_heat_at_298_K_J_per_g_K": 0.462, "mean_on_site_force_constant_N_per_m": {"Sr": 88, "V": 381, "Te": 706, "O": 222}, "rms_displacement_along_one_axis_at_298_K_Å": {"Sr": 0.093, "V": 0.08, "Te": 0.074, "O": 0.094}, "rms_displacement_along_one_axis_at_0_K_Å": {"Sr": 0.043, "V": 0.04, "Te": 0.032, "O": 0.058}, "rms_displacement_by_axis_at_298_K_Å": {"Sr": {"c": 0.078, "perpendicular to c": 0.1}, "V": {"c": 0.088, "perpendicular to c": 0.076}, "Te": {"c": 0.085, "perpendicular to c": 0.068}, "O": {"c": 0.097, "perpendicular to c": 0.093}}}, "ground_state": {"method": "r²SCAN", "program": "dft", "energy_above_hull_meV_per_atom": 22, "magnetic_order": "antiferromagnetic"}, "notes_on_the_results": {"notes": ["The optical frequencies at Γ are without the shift of the longitudinal modes, which takes none above the highest.", "The zone's boundary is listed only where a wave doubles the cell. The softest mode there has 38% of its kinetic energy on Te, 28% on O, 20% on Sr and 15% on V, and moves the atoms mostly perpendicular to c.", "The forces are those of its calculated antiferromagnetic order at 0 K.", "The remaining notes are on the crystal's structure and ground state.", "Without a U, the gap in r²SCAN of a compound with moments on an open d shell can be several times too narrow."]}, "run_times": {"this_property": ["r²SCAN single point, 134 runs (spin-polarised): from 32 s to 3.6 min (both of those: 36 atoms, 120 k-points) on 16 vCPUs, summing to 3.4 h.", "PBEsol+U single point, 3 runs (36 atoms, spin-polarised): from 10 s (24 k-points) to 21 s (90 k-points) on 16 vCPUs, summing to 43 s.", "PBEsol+U search for the lowest filling of the orbitals (36 atoms, 6 k-points, spin-polarised, light settings): 3.7 min on 4 vCPUs (Intel Xeon).", "PBEsol+U relaxation (36 atoms, 24 k-points, spin-polarised, 6 steps): 15 s on 16 vCPUs (AMD EPYC).", "PBEsol+U single point with band energies, 2 runs (36 atoms, 90 k-points, spin-polarised): 28 s (bands at 33 k-points) and 59 s (bands at 55 k-points) on 16 vCPUs (AMD EPYC).", "PBEsol+U DFPT permittivity and Born charges with their ground state (36 atoms, 54 k-points, further k-points of its own for the field's response, spin-polarised): 2.5 min on 16 vCPUs (Intel Xeon).", "phonopy, phonon spectrum and thermal properties from given force constants (18 atoms): 9 s on 4 vCPUs (AMD EPYC).", "phonopy, phonon density of states from given force constants (18 atoms): 5 s on 4 vCPUs (AMD EPYC).", "phonopy, phonon dispersion from given force constants (18 atoms): 2 s on 4 vCPUs (AMD EPYC).", "Together these used 56 vCPU-hours."]}}